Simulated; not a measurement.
{"step": "H2* → 2 H*", "face": "Pt(111)", "about": "Part of a network of reactions for the thermal atomic layer deposition of Pt on itself. The slab was cut from the crystal at rev-vdW-DF2's lattice (a = 3.954 Å), and is 6.8 Å thick, with its lowest 50% of atoms held. In rev-vdW-DF2's tests of this slab with Cl, CO and an adatom, a finer k-mesh than the energies' moved an energy of adsorption by up to 0.02 eV (1.5%), a wider cell (where the site was the same) by 0.03 eV (1.7%), and more held layers by 0.04 eV (2.7%), where the percentages are of those energies' mean size.", "method": "Plane-wave PAW DFT in our DFT code. rev-vdW-DF2 made the structures and vibrations, from starts that learned potentials proposed, and r²SCAN+rVV10, optB88-vdW and RPBE are single points on those structures. optB88-vdW is close kin to rev-vdW-DF2, so their agreement shows little, and RPBE has no dispersion, so it binds large fragments too weakly. A star marks what is adsorbed. Each fragment is alone in its cell on a clean face, where a film that grows is crowded and rough. Energies are electronic, with no zero-point energy unless they say so. The slab is Pt76, with its lowest 38 atoms held, in a cell of 1.29 nm² by 22.5 Å, with a dipole correction. Its k-mesh is 2×2 shifted for structures and 3×3 shifted for energies, which are extrapolated from a Gaussian smearing of 0.2 eV. Each energy had a search for lower electronic states. rev-vdW-DF2's also tested for a magnet, and the other methods have spin only where it found one. Wavenumbers are with the slab held still, so by the reduced mass the stretch of a bond to one of its atoms is too low, by up to about half where that atom is much the lighter. Reactants and products are each at their lowest found, and apart, from runs that aren't among those timed here. For a metal complex that any cycle doses, a whole silane, H2, O2, O3 and N2O, that is only among the forms in which it lands from the gas. Free molecules and solids were relaxed in rev-vdW-DF2 too, in cells and meshes of their own, and each method has one cutoff for them and the slab. Atoms count as bonded within 1.22 times the sum of their covalent radii plus 0.1 Å, and hollows of different stacking aren't told apart.", "search": "The learned potential PET-MAD began 18 scans and 40 guesses with the bonds half made, and refined the lowest. Another learned potential climbed from 32 copies of the lowest tops. DFT tried 2 of the lowest paths, and a lower one may exist. Moves between sites and conformers are taken to be faster than the step. One calculator jumped between all these structures, which is the likely cause of any warning on its trajectory's energy.", "known_errors": ["Against 15 barriers of small molecules on Ru, Rh, Ir and NiAl, derived from measurements (three are those of functionals that match molecular beams, one of them RPBE), the mean absolute error was 0.41 eV (46% of the mean size) in rev-vdW-DF2, 0.50 (55%) in r²SCAN+rVV10, 0.35 (39%) in optB88-vdW and 0.16 (18%) in RPBE. On average rev-vdW-DF2 put the 7 from the gas 0.56 eV (77%) too low, the 5 splittings on the surface 0.29 eV (31%) too low and the 3 recombinations 0.28 eV (22%) too high. In rev-vdW-DF2, 29 differences between them of over 0.2 eV (0.87 on average) were 58% off, and 86% had the right sign. So rev-vdW-DF2 missed our pass mark (0.2 eV and 25%, with differences under 50% off and 85% right in sign). RPBE met it. Trends between faces are barely tested. No measured case had a halogen, a precursor or a large ligand, or was on Mo or a silicide.", "A random 162 steps were searched again on PET-MAD alone, about three times as hard and from another seed. In rev-vdW-DF2 its top was over 0.1 eV lower (about 14% of a typical barrier) in 24, and that much higher in 11. Only 10 of the lower ones were converged saddles that lead to the products, and those were at most 0.5 eV lower.", "As a test of the program alone, VASP made r²SCAN+rVV10 single points on the same structures for 1099 steps of smaller fragments without spin. Its barriers differed from our DFT code's by a mean 0.004 eV (0.6% of their mean size), and by at most 0.03."], "outcome": "On the lowest proposed path DFT couldn't converge this step's saddle, so the barrier is only an estimate, which may be too high or too low. The top is no stationary point: DFT relaxed it with its reacting coordinates held where PET-MAD's path was highest, and with springs on any other bond within the adsorbate that was about to part. Its distances from the slab were held too, as a first relaxation slid away from that point or was otherwise unsound. ", "reaction_energy_eV": {"rev-vdW-DF2": -0.86, "r²SCAN+rVV10": -1.13, "optB88-vdW": -0.69, "RPBE": -0.65, "range": "0.48 eV, 58% of their mean size (0.44 eV without RPBE)", "signs": "agree"}, "in_rev-vdW-DF2": {"apart": {"H2*": "no bond to the slab", "H*": "H to 3 Pt"}, "at_the_top": {"bonds_to_the_slab_Å": "none, and the nearest contact is 2.22 Å", "own_bonds_Å": {"H1–H2": 0.77}, "bader_charge_e": 0.02, "bader_charges_e": {"H1": 0.03, "H2": -0.01}, "work_function_eV": {"clean": 5.95, "with_it": 5.81}, "largest_move_of_a_slab_atom_Å": 0.03, "wavenumbers_cm-1": "241i 213i 146 178 294 4009", "structure_Å": "H1 0.00 0.00 2.73; H2 -0.19 0.54 2.23"}}, "doubts": ["Some of these results are doubtful; see the notes after them."], "notes_on_the_results": {"doubts": ["On PET-MAD the molecule broke as it landed in 36 of 40 tries, so it probably also has a faster way to split than this one."]}, "run_times": ["a search for a fragment's poses with the learned potential PET-MAD (78 atoms): 209 s on 16 vCPUs (Intel Xeon).", "a search for a step's saddles with the learned potential PET-MAD (78 atoms): 1,977 s on 16 vCPUs (AMD EPYC).", "rev-vdW-DF2 search for a saddle and its ends in our DFT code, with the learned potential PET-MAD choosing the steps (78 atoms): 4,524 s on 16 vCPUs (Intel Xeon).", "rev-vdW-DF2 relaxation of a slab in our DFT code (76 atoms): 85 s on 16 vCPUs (Intel Xeon).", "rev-vdW-DF2 single point on a slab in our DFT code, with a search for lower electronic states, 3 runs (76 to 78 atoms): 46 to 502 s each on 16 vCPUs (AMD EPYC, Intel Xeon).", "r²SCAN+rVV10 single point on a slab in our DFT code, with a search for lower electronic states, 2 runs (76 to 78 atoms): 208 to 272 s each on 16 vCPUs (AMD EPYC, Intel Xeon).", "optB88-vdW single point on a slab in our DFT code, with a search for lower electronic states, 2 runs (76 to 78 atoms): 71 to 127 s each on 16 vCPUs (AMD EPYC).", "RPBE single point on a slab in our DFT code, with a search for lower electronic states, 2 runs (76 to 78 atoms): 56 to 78 s each on 16 vCPUs (AMD EPYC).", "searches for saddles and their ends with a learned potential, and not DFT (78 atoms): 9 s on one shared H100.", "rev-vdW-DF2 relaxation of a held top in our DFT code, with the learned potential PET-MAD choosing the steps (78 atoms): 83 s on 16 vCPUs (AMD EPYC).", "rev-vdW-DF2 force constants of an adsorbate by finite differences in our DFT code (78 atoms): 272 s on 16 vCPUs (Intel Xeon)."]}